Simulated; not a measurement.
{"formula": "Bi4SeS2", "space_group": "R-3m", "property": "electron–phonon coupling and superconductivity", "method": {"name": "An attempt at harmonic phonons and their coupling to the electrons by linear response in PBEsol, with spin–orbit coupling, and then at the isotropic Eliashberg equations, with an assumed μ* of 0.13, the conventional value (arXiv:cond-mat/9604124), which we take at the phonons' root mean square energy", "program": "dft"}, "notes": ["The DFT code relaxed the crystal again in PBEsol, where its volume is 3.6% smaller and its cell's proportions change by 3%. Linear response gave its harmonic phonons and their coupling to the electrons, with spin–orbit coupling, on a mesh that stands for a supercell 16 Å wide. The electrons' smearing of 0.4 eV, with which the phonons were calculated, can hide a weak charge-density wave. For the sums over the Fermi surface, the phonons and their coupling were interpolated onto a much denser mesh.", "The second relaxation and the linear response have no dispersion forces.", "The second relaxation has no spin–orbit coupling.", "It's in PBEsol since we don't run r²SCAN's linear response with spin–orbit coupling."], "caution": "Some of these results are doubtful; see the notes after them.", "values": {"electron_phonon_coupling_lambda": null, "superconducting_temperature_K": null}, "structure": {"cell": {"a": 4.207, "c": 39.907}, "sites": [["Bi", "6c", 0, 0, 0.1447], ["Bi", "6c", 0, 0, 0.2862], ["Se", "3a", 0, 0, 0], ["S", "6c", 0, 0, 0.4143]], "relaxed_in": "r²SCAN+rVV10", "starting_structure": "a calculated one, made by putting other elements into a structure from the Materials Project or the Crystallography Open Database and relaxing it with the learned potential PET-OMat"}, "ground_state": {"method": "r²SCAN+rVV10", "program": "dft", "energy_above_hull_meV_per_atom": 42, "magnetic_order": "none"}, "notes_on_the_results": {"notes": ["No value is given. It is a semimetal or a poor metal, with a plasma energy of 1.5 eV in PBEsol, whose few carriers depend too much on the functional and the mesh.", "The run's numbers follow all the same. They may be far off.", "Coupling: λ = 0.12, with 0.08 states per eV per atom at PBEsol's Fermi level. The density of states is averaged over much less than 0.1 eV, and a mean over that range differs from it. The phonons that couple have a logarithmic mean of 9.7 meV and a root mean square of 14.3 meV, so λ⟨ω²⟩ = 24 meV². That product goes inversely as the mass of the atoms that move, so it weighs light atoms most, and compares the strength of scattering only between crystals of like masses. The highest phonon is 26.7 meV.", "Phonons under 12.3 meV give half of λ. By wavevector, the 24% of the zone that couples most strongly gives half. The three lowest of the 21 branches give 23%. By the atoms that move, Bi gives 0.06, Se gives 0.02 and S gives 0.04.", "Transition: the isotropic Eliashberg equations give none down to 0.1 K with an assumed repulsion of μ* = 0.13, or even 0.10.", "The coupling makes the electrons 1 + λ = 1.12 times as heavy, and with that their heat capacity over the temperature is γ = 1.45 mJ/(mol K²) per formula unit. The bands alone give a plasma energy of E = 1.5 eV and a Fermi speed of v = 0.55 × 10⁶ m/s, in the mean over directions. With no isotropic transition, no gap, penetration depth or coherence length is given.", "With an eighth of the points on the mesh for the Fermi surface, λ comes out 6% higher. That is usually mostly the coarser mesh's own error, and no error bar. The full mesh's density of states is within 3% of the converged one. The phonons' own mesh wasn't refined. At q = (0, 0, 1.5) and q = (0.5, 0, 0.5) in the reciprocal axes of the cell that is given, where a distortion would double the primitive cell, the phonons are merely interpolated, so an instability there could be missed."], "on_the_method": {"known_error": "In our tests on 11 heavy superconductors it gave 0.4 to 3.4 times the measured transition temperatures, and typically 0.8 times. Those runs had passed the checks that this one failed."}}, "run_times": {"this_property": ["PBEsol single point (7 atoms, 64 k-points): 5 s on 4 vCPUs (Intel Xeon).", "PBEsol relaxation, 2 runs (7 atoms): 14 s (432 k-points, 5 steps) and 17 s (196 k-points, 8 steps) on 4 vCPUs (Intel Xeon).", "PBEsol+SOC DFPT electron–phonon coupling with its ground state, Boltzmann resistivity and Eliashberg equations (7 atoms, 128 k-points, 16-point q-mesh, 3,456-point fine k- and q-mesh): 85 min on 60 vCPUs (Intel Xeon).", "Together these used 85 vCPU-hours."]}}